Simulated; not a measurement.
{"formula": "MgMn3Se4", "space_group": "Pmn2_1", "property": "orbital make-up of the electronic states", "method": {"name": "r²SCAN+rVV10, with Löwdin's projections of the states", "program": "our DFT code", "known_error": "In our tests on 61 crystals, our DFT code and VASP agreed within 0.05 eV on a centre and 1 point on a share nine times in ten, but another choice of orbitals often changes a share by 10 to 60% of itself, and typically moves a centre by 0.1 eV, or by 0.3 for an early metal's d and 0.7 for a metal's p."}, "notes": ["Our DFT code projects the states on free atoms' orbitals, made orthogonal by Löwdin's method, and our own script averages over energy, so counts and shares are approximate.", "A shell's centre is the mean energy of the middle 80% of its filled states, over all its element's atoms, and its marks are the means around their 10% and 90% points. Its count includes its share of the bonds, so a formally empty shell has one too.", "Energies are from the valence-band top, and states are counted down to −12 eV, or −17 for Se 4p. A shell may have gaps between its marks, so its centre is a mean and needn't be a level. Weight in a distant band can pull a mark far out, and the centre too.", "The shares of the highest filled and the lowest empty state are means over any states that are degenerate with them. Those within 0.3 eV can differ, since a flatter band nearby can outweigh that state.", "The rest of the states lies in shells that aren't named, such as most elements' outer s, or in no orbital, as between the atoms. Most metals' empty p shells aren't projected on, so their neighbours' counts and shares take in part of that weight.", "These states are calculated without spin–orbit coupling, which would split Se 4p.", "The remaining notes are on the crystal's structure and ground state.", "Without a U, the gap in r²SCAN+rVV10 of a compound with moments on an open d shell can be several times too narrow.", "r²SCAN+rVV10 can choose the wrong magnetic order, or give one to a crystal that really has none."], "caution": "The crystal's structure or ground state is in some doubt; see the notes after the results.", "structure": {"cell": {"a": 8.296, "b": 7.153, "c": 6.76}, "sites": [["Mg", "2a", 0, 0.1656, 0], ["Mn", "2a", 0, 0.8319, 0.4991], ["Mn", "4b", 0.2499, 0.3341, 0.4991], ["Se", "2a", 0, 0.1649, 0.3803], ["Se", "2a", 0, 0.8279, 0.8741], ["Se", "4b", 0.2476, 0.6658, 0.374]], "relaxed_in": "r²SCAN+rVV10", "starting_structure": "a calculated one from the Alexandria database"}, "values": {"filled_shells": {"Mn 3d": {"electrons_per_atom": 5.3, "centre_eV": -2.58, "lower_mark_eV": -3.8, "upper_mark_eV": -0.8}, "Se 4p": {"electrons_per_atom": 5.2, "centre_eV": -2.58, "lower_mark_eV": -4.1, "upper_mark_eV": -0.7}}, "shares_within_0.3_eV_of_the_valence_band_top_percent": {"Se 4p": 63, "Mn 3d": 33, "the rest": 3}, "shares_within_0.3_eV_of_the_conduction_band_bottom_percent": {"Mn 3d": 80, "Se 4p": 3, "the rest": 17}, "shares_of_the_highest_filled_state_percent": {"Se 4p": 65, "Mn 3d": 33, "the rest": 3}, "shares_of_the_lowest_empty_state_percent": {"Mn 3d": 78, "Se 4p": 2, "the rest": 20}}, "ground_state": {"method": "r²SCAN+rVV10", "program": "our DFT code", "energy_above_hull_meV_per_atom": 32, "magnetic_order": "antiferromagnetic"}, "notes_on_the_results": {"notes": ["The remaining notes are on the crystal's structure and ground state.", "A non-collinear magnetic order, of which none was calculated, is likely to be lower.", "In its magnetic order, a distortion strains the crystal by up to 0.4%, which is averaged out in the structure that is given."]}, "run_times": {"this_property": ["Our DFT code, r²SCAN+rVV10 single point with density of states (32 atoms, 36 k-points, 288-point k-mesh for the density of states, spin-polarised): 10 min on 16 vCPUs (AMD EPYC)."]}}